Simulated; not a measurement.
{"formula": "Hf3Rh5", "space_group": "Pbam", "property": "electric field gradients and quadrupole couplings", "method": {"name": "r²SCAN", "program": "dft", "known_error": "In our tests on 74 crystals, 83 quadrupole couplings of various elements lay typically 10% from the measured ones, and within 25% four times in five, though small ones can be far off."}, "notes": ["The gradients are for atoms at rest. Vzz is the tensor's principal value of largest size. A coupling is the size of eQVzz/h, for the isotope's tabulated quadrupole moment Q (Stone, IAEA, INDC(NDS)-0833, 2021). A site's number counts its element's sites in the structure's order.", "Spin–orbit coupling is left out, which can move the gradients at and beside Hf. In our tests it moved some heavy elements' by next to nothing, and Bi's in Bi₂Se₃ by over half."], "caution": "Some of these results are doubtful; see the notes after them.", "values": {"sites": {"Hf1": {"Vzz_1e21_V_per_m2": 8.91, "asymmetry": 0.72, "Vzz_axis": "along a (towards a neighbouring Rh)", "isotope": "177Hf", "quadrupole_coupling_size_MHz": 726, "highest_NQR_line_MHz": 147}, "Hf2": {"Vzz_1e21_V_per_m2": 3.08, "asymmetry": 0.89, "Vzz_axis": "at 50° to its shortest bond (to Rh)", "isotope": "177Hf", "quadrupole_coupling_size_MHz": 251, "highest_NQR_line_MHz": 49.2}, "Rh1": {"Vzz_1e21_V_per_m2": -6.87, "asymmetry": 0.76}, "Rh2": {"Vzz_1e21_V_per_m2": -7.64, "asymmetry": 0.27}, "Rh3": {"Vzz_1e21_V_per_m2": -3.81, "asymmetry": 0.59}}}, "structure": {"cell": {"a": 5.577, "b": 10.843, "c": 4.264}, "sites": [["Hf", "2a", 0, 0, 0], ["Hf", "4h", 0.1567, 0.3544, 0.5], ["Rh", "2c", 0, 0.5, 0], ["Rh", "4g", 0.1009, 0.7577, 0], ["Rh", "4h", 0.1832, 0.1073, 0.5]], "relaxed_in": "r²SCAN", "starting_structure": "a calculated one from the Materials Project"}, "ground_state": {"method": "r²SCAN", "program": "dft", "energy_above_hull_meV_per_atom": 0, "magnetic_order": "none"}, "notes_on_the_results": {"notes": ["At Hf2, a coarser mesh of k-points changes the gradient by 5%.", "At Rh1, Rh2 and Rh3, a coarser mesh of k-points may change the gradient by up to a quarter, or by 0.04 × 10²¹ V/m² where it is small.", "Where the asymmetry is near 1, Vzz's sign and axis say little."]}, "run_times": {"this_property": ["r²SCAN single point with electric field gradients, 2 runs (16 atoms): 22 s (378 k-points) and 95 s (704 k-points) on 16 vCPUs."]}}